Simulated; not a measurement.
{"formula": "Ba7H12F2", "space_group": "P-6", "property": "spin–orbit splittings at the band edges", "method": {"name": "r²SCAN with spin–orbit coupling", "program": "dft", "known_error": "In our tests on 11 semiconductors with no atom heavier than tellurium, r²SCAN's split-off energies were typically 5% under the measured ones (in Carrier and Wei, arXiv:cond-mat/0403409), while its gaps are usually too narrow, and its spin splittings have had only one test against measurement (Sakano et al., arXiv:1205.3005)."}, "notes": ["The bands, and so the gap, were made self-consistent with spin–orbit coupling, with no atom moved.", "Coordinates of k are in the reciprocal axes of the conventional cell.", "The remaining notes are on the crystal's structure and ground state.", "The gap in r²SCAN is typically 20 to 30% too narrow, by our tests."], "values": {"r²SCAN_gap_without_the_coupling_eV": 3.77, "r²SCAN_gap_with_the_coupling_eV": 3.76, "valence_top_at": "K", "conduction_bottom_at": "near k = (0.5, 0, 0.36)", "valence_spin_splitting_meV": 22, "conduction_spin_splitting_meV": 8}, "structure": {"cell": {"a": 10.507, "c": 3.999}, "sites": [["Ba", "1a", 0, 0, 0], ["Ba", "3j", 0.4261, 0.1313, 0], ["Ba", "3k", 0.1396, 0.7181, 0.5], ["H", "3j", 0.1096, 0.2807, 0], ["H", "3j", 0.4241, 0.3769, 0], ["H", "3k", 0.039, 0.4352, 0.5], ["H", "3k", 0.224, 0.1266, 0.5], ["F", "1c", "1/3", "2/3", 0], ["F", "1f", "2/3", "1/3", 0.5]], "relaxed_in": "r²SCAN", "starting_structure": "a calculated one from the Alexandria database"}, "ground_state": {"method": "r²SCAN", "program": "dft", "energy_above_hull_meV_per_atom": 55, "magnetic_order": "none"}, "notes_on_the_results": {"notes": ["Without the coupling, neither edge is a threefold level that lies clear of the other bands, so no split-off energy is given.", "Spins at the valence edge: the band's two branches lie 22 meV apart, with their spins along [0 0 1]. The edge is a valley away from the k-points at which time reversal makes them meet, so it has no linear coefficient. Of such points the band comes nearest to the edge at M, 17 meV lower, near which its branches part by 2αk, with α of 0.08 eV Å roughly along [1 3 0], under 0.05 along [0 0 1], and next to nothing at right angles to both.", "Spins at the conduction edge: the band's two branches lie 7.5 meV apart. The edge is a valley away from the k-points at which time reversal makes them meet, so it has no linear coefficient."]}, "run_times": {"this_property": ["r²SCAN+SOC single point with band energies (21 atoms, 54 k-points, with a search for the band edges over many further k-points): 1.8 min on 16 vCPUs (Intel Xeon)."]}}